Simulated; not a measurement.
{"formula": "Mn2Pd9Cu", "space_group": "P4/mmm", "property": "relaxed structure and formation energy", "method": {"name": "r²SCAN", "program": "dft", "known_error": "On magnetic metals in our tests, it missed measured formation enthalpies by 0.08 eV per atom and volumes by 2% on average. Its competing phases and elements may have used any of our builds. Put on one zero, their energies agreed within 0.13 meV per atom in nine of ten, but about one magnetic run in fifty ended in another state."}, "notes": ["A learned potential took the relaxation's first steps, and DFT finished it. No distortion of lower symmetry was looked for, except any that an order of spins or orbitals brings, so the crystal may be unstable against one.", "The hull is built from a list of measured and predicted phases of these elements, in the same method. Most of those were relaxed by a learned potential and then loosely by DFT, which in a few left the potential's cell as it was.", "In our tests the cohesive energies of 22 transition metals missed by 0.4 eV per atom on average, and a compound carries its elements' errors in proportion.", "The states at the Fermi level are averaged over about 0.1 eV.", "A label such as Pd1 counts that element's sites, in the structure's order.", "The formation energy is relative to antiferromagnetic δ-Mn (lower in r²SCAN than its usual form), fcc Pd (ferromagnetic in r²SCAN, unlike the real metal; the moments lower that metal by about 10 meV per Pd atom) and fcc Cu.", "Our list of phases has no other structure of this formula, so none was compared.", "r²SCAN can give a metal moments that are too large, or that the real one lacks, and can choose the wrong order."], "caution": "Some of these results are doubtful; see the notes after them.", "values": {"formation_energy_eV_per_atom": -0.261, "energy_above_hull_meV_per_atom": 12, "cohesive_energy_eV_per_atom": 4.2, "band_gap_eV": 0.0, "states_at_fermi_level_per_eV_per_atom": 0.87, "unenhanced_sommerfeld_coefficient_mJ_per_K2_per_mol_of_atoms": 2.05, "density_g_per_cm3": 10.71, "volume_Å3_per_atom": 14.62, "magnetic_order": "antiferromagnetic", "kind_of_order_is_decided_in_this_method": false, "net_moment_μB_per_formula_unit": 0.0, "dimensions_of_bonding": 3, "is_polar": false, "nearest_neighbours_Å": {"Pd–Cu": 2.72, "Pd–Pd": 2.72, "Mn–Pd": 2.75}, "neighbours": {"Mn": "12 Pd (8 at 2.75 and 4 at 2.76 Å) [cuboctahedron]", "Pd1": "8 Pd at 2.72 Å and 4 Cu at 2.75 Å [cuboctahedron]", "Pd2": "8 Pd at 2.75 Å and 4 Mn at 2.76 Å [cuboctahedron]", "Pd3": "4 Mn at 2.75 Å and 8 Pd (4 at 2.75 and 4 at 2.76 Å) [cuboctahedron]", "Pd4": "8 Pd (2 at 2.72, 4 at 2.75 and 2 at 2.76 Å), 2 Cu at 2.72 Å and 2 Mn at 2.75 Å [cuboctahedron]", "Cu": "12 Pd (8 at 2.72 and 4 at 2.75 Å) [cuboctahedron]"}, "shortest_distances_of_other_pairs_Å": {"Mn–Cu": 3.84, "Mn–Mn": 3.89, "Cu–Cu": 3.89}, "lowest_mixture_of_other_formulas": [{"formula": "MnPd5", "space_group": "Cmmm", "share_of_atoms": 0.45, "formation_energy_eV_per_atom": -0.261, "structure_is_by_analogy": true}, {"formula": "Mn3Pd11", "space_group": "Cmmm", "share_of_atoms": 0.35, "formation_energy_eV_per_atom": -0.321, "structure_is_from": "our own calculations"}, {"formula": "MnPd6Cu5", "space_group": "P2/m", "share_of_atoms": 0.2, "formation_energy_eV_per_atom": -0.217, "structure_is_from": "OQMD"}], "energy_above_that_mixture_meV_per_atom": 12}, "structure": {"cell": {"a": 3.889, "c": 11.599}, "sites": [["Mn", "2g", 0, 0, 0.3311], ["Pd", "1c", 0.5, 0.5, 0], ["Pd", "2e", 0, 0.5, 0.5], ["Pd", "2h", 0.5, 0.5, 0.3318], ["Pd", "4i", 0, 0.5, 0.1634], ["Cu", "1a", 0, 0, 0]], "relaxed_in": "r²SCAN", "before_relaxation": {"source": "a calculated one from the Alexandria database", "space_group": "P4/mmm", "cell": {"a": 3.914, "c": 11.764}, "sites": [["Mn", "2g", 0, 0, 0.3315], ["Pd", "1c", 0.5, 0.5, 0], ["Pd", "2e", 0, 0.5, 0.5], ["Pd", "2h", 0.5, 0.5, 0.3326], ["Pd", "4i", 0, 0.5, 0.165], ["Cu", "1a", 0, 0, 0]]}}, "notes_on_the_results": {"notes": ["The relaxed crystal is itself among the listed phases, one from Alexandria.", "The magnetic order is undecided, since the lowest states are too close to rank with confidence."]}, "run_times": {"relaxation_and_ground_state": ["The learned potential PET-OMat, first guess at the structure, which DFT may not use (12 atoms): 7 s on 4 vCPUs (AMD EPYC).", "r²SCAN single point, 6 runs (12 atoms, spin-polarised): from 14 s (50 k-points) to 23 s (243 k-points, light settings) on 4 vCPUs (AMD EPYC), summing to 1.9 min.", "r²SCAN single point, 14 runs (spin-polarised): from 12 s (24 atoms, 100 k-points, light settings) to 83 s (48 atoms, 64 k-points, light settings) on 16 vCPUs (AMD EPYC), summing to 6.0 min.", "r²SCAN relaxation, 3 runs (spin-polarised): from 16 s (12 atoms, 200 k-points, 4 steps) to 1.7 min (24 atoms, 324 k-points, 5 steps) on 16 vCPUs (AMD EPYC), summing to 2.7 min.", "r²SCAN single point with band energies (24 atoms, 324 k-points, bands at 77 k-points, spin-polarised): 79 s on 16 vCPUs (AMD EPYC).", "Together these used 2.8 vCPU-hours."]}}